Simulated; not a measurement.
{"formula": "Sc6C2NS3", "space_group": "C2/m", "property": "Bader charges", "method": {"name": "r²SCAN, with Bader's analysis of the density", "program": "our DFT code", "known_error": "In our tests on over 100 crystals, our DFT code's and VASP's mean charges of an element differed by 0.01 e in the median, and by about 0.3 e at most, in perchlorates, where our DFT code's match a calculation with all the electrons."}, "notes": ["A Bader charge is not an oxidation state: in a salt it's usually smaller, and in an alloy it also counts how the atoms share the space.", "Our own script averages the atoms' charges, and gives any maximum of the density on a bond between two like atoms of a non-metal or metalloid to those atoms.", "Electrons between the atoms, as in an electride, count as an atom's unless the density has a maximum there."], "structure": {"cell": {"a": 5.931, "b": 10.272, "c": 6.187, "beta": 108.62}, "sites": [["Sc", "4i", 0.2643, 0, 0.7926], ["Sc", "8j", 0.2356, 0.1667, 0.2071], ["C", "4g", 0, 0.3332, 0], ["N", "2a", 0, 0, 0], ["S", "2d", 0, 0.5, 0.5], ["S", "4h", 0, 0.1667, 0.5]], "relaxed_in": "r²SCAN", "starting_structure": "a calculated one from the Alexandria database"}, "values": {"mean_charges_e": {"Sc": 1.76, "C": -2.19, "N": -1.94, "S": -1.42}, "mean_basin_volumes_Å3": {"Sc": 9.7, "C": 17.8, "N": 16.0, "S": 22.9}}, "ground_state": {"method": "r²SCAN", "program": "our DFT code", "energy_above_hull_meV_per_atom": 4, "magnetic_order": "none"}, "run_times": {"this_property": ["Our DFT code, r²SCAN single point with Bader charges (12 atoms, 567 k-points): 19 s on 16 vCPUs (AMD EPYC)."]}}